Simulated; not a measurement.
{"formula": "CsBiSnCl6", "space_group": "P312", "property": "Bader charges", "method": {"name": "r²SCAN+rVV10, with Bader's analysis of the density", "program": "our DFT code", "known_error": "In our tests on over 100 crystals, our DFT code's and VASP's mean charges of an element differed by 0.01 e in the median, and by about 0.3 e at most, in perchlorates, where our DFT code's match a calculation with all the electrons."}, "notes": ["A Bader charge is not an oxidation state: in a salt it's usually smaller, and in an alloy it also counts how the atoms share the space.", "Our own script averages the atoms' charges, and gives any maximum of the density on a bond between two like atoms of a non-metal or metalloid to those atoms.", "The values leave out spin–orbit coupling.", "The remaining notes are on the crystal's structure and ground state.", "Without spin–orbit coupling, the gap in r²SCAN+rVV10 of a compound of Pb, Bi or Po can be far wider than the real one, as it is in PbTe and Bi₂Te₃.", "With spin–orbit coupling a gap in r²SCAN+rVV10 is usually too narrow, so it needn't be nearer the real one than the gap without."], "structure": {"cell": {"a": 7.275, "c": 7.255}, "sites": [["Cs", "1a", 0, 0, 0], ["Bi", "1d", "1/3", "2/3", 0.5], ["Sn", "1f", "2/3", "1/3", 0.5], ["Cl", "6l", 0.0126, 0.3872, 0.2784]], "relaxed_in": "r²SCAN+rVV10", "starting_structure": "a calculated one from the Alexandria database"}, "values": {"mean_charges_e": {"Cs": 0.9, "Bi": 1.77, "Sn": 1.35, "Cl": -0.67}, "mean_basin_volumes_Å3": {"Cs": 40.0, "Bi": 20.5, "Sn": 22.7, "Cl": 36.1}}, "ground_state": {"method": "r²SCAN+rVV10", "program": "our DFT code", "energy_above_hull_meV_per_atom": 68, "magnetic_order": "none"}, "notes_on_the_results": {"notes": ["The basins leave out 10% of the cell, where the density is under 0.001 electrons per bohr³."]}, "run_times": {"this_property": ["Our DFT code, r²SCAN+rVV10 single point with Bader charges (9 atoms, 5×5×5 k-mesh): 45 s on 4 vCPUs (Intel Xeon)."]}}